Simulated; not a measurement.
{"formula": "MnZrNbO6", "space_group": "P4_2nm", "property": "phonon spectrum", "method": {"name": "harmonic phonons by finite displacements in r²SCAN+U", "program": "Our DFT code for the forces and phonopy 4.13 for the interpolation, with our own scripts for the force constants and sums", "known_error": "In our tests of r²SCAN, 11 of 136 crystals with a measured structure had an imaginary mode, and in 7 crystals whose lowest mode was at 20i to 73i cm⁻¹, VASP's lay within 9 cm⁻¹ of it."}, "notes": ["The force constants are from frozen waves at 8 distinct wavevectors, on a superlattice that is at least 9 Å across.", "Its magnetic state has less symmetry than its space group, as has any distortion that comes with it, which can split modes, and where it makes two kinds of one named point, the softer is listed.", "The LO–TO splitting is from Born charges and ε∞ found by perturbation theory in our DFT code with PBEsol+U, on the crystal as relaxed in PBEsol+U, with a U of 3.9 eV on Mn, so the longitudinal modes and the highest frequency are less sure than the rest.", "The zone's boundary is listed only where a wave doubles the cell.", "The dispersion's lines are in the reciprocal axes of the conventional cell, and run from Γ up to the wave that doubles the primitive cell. A point with * is interpolated, which is least sure for the lowest branches, and can make a real mode imaginary. At ζ = 0 the longitudinal modes have their shift for that direction. On a superlattice under 10 Å across, a low mode with * can be off by half or more, as one was in our test of HfVGe. The moments make some equivalent directions unlike. Each line is only one of those, and its indices don't say which.", "A negative frequency is an imaginary one.", "The remaining notes are on the crystal's structure and ground state.", "In our tests on oxides, the gap in r²SCAN with a U missed measured ones by 0.5 eV on average, and was about as often too wide as too narrow.", "r²SCAN+U can choose the wrong magnetic order, or give one to a crystal that really has none."], "caution": "Some of these results are doubtful; see the notes after them.", "values": {"has_imaginary_modes": true, "most_imaginary_frequency_cm-1": -72, "most_imaginary_at": "A", "highest_frequency_cm-1": 786, "optical_frequencies_at_gamma_cm-1": [45, 45, 71, 71, 125, 139, 148, 148, 153, 202, 202, 230, 234, 234, 262, 262, 290, 296, 296, 297, 302, 302, 306, 313, 313, 316, 349, 357, 359, 393, 397, 397, 428, 428, 434, 468, 468, 495, 511, 523, 523, 541, 569, 598, 604, 604, 658, 674, 736, 768, 786], "frequencies_at_zone_boundary_cm-1": {"A": [-72, -72, 89, 90, 117, 117, 125, 125, 171, 186, 206, 206, 224, 224, 225, 226, 229, 232, 239, 249, 249, 258, 258, 261, 299, 312, 320, 320, 362, 362, 368, 378, 418, 425, 425, 431, 434, 456, 456, 457, 467, 467, 484, 530, 532, 532, 614, 614, 645, 679, 715, 724, 763, 781], "Z": [-71, -71, 55, 55, 107, 107, 136, 136, 143, 143, 157, 157, 193, 193, 233, 233, 240, 240, 261, 261, 267, 267, 293, 293, 296, 296, 314, 314, 375, 375, 381, 381, 414, 414, 429, 429, 458, 458, 460, 460, 522, 522, 529, 529, 582, 582, 604, 604, 656, 656, 732, 732, 781, 781], "M": [-60, -60, 66, 66, 102, 102, 111, 111, 152, 152, 194, 194, 204, 204, 224, 224, 253, 253, 254, 254, 294, 294, 306, 306, 311, 311, 330, 330, 330, 330, 339, 339, 392, 392, 418, 418, 441, 441, 464, 464, 485, 485, 514, 514, 533, 533, 614, 614, 661, 661, 722, 722, 772, 772], "X": [90, 90, 122, 122, 128, 128, 153, 153, 168, 168, 174, 174, 217, 217, 225, 225, 238, 238, 247, 247, 278, 278, 296, 297, 310, 310, 333, 333, 360, 360, 368, 368, 393, 393, 412, 412, 438, 438, 488, 488, 499, 499, 525, 525, 566, 566, 619, 619, 661, 663, 713, 714, 776, 777], "R": [101, 101, 121, 121, 138, 138, 156, 156, 162, 162, 198, 198, 208, 208, 215, 215, 234, 234, 264, 264, 266, 266, 271, 271, 290, 290, 332, 332, 352, 352, 375, 375, 407, 407, 423, 423, 459, 459, 477, 477, 502, 502, 520, 520, 567, 567, 617, 617, 662, 662, 714, 714, 774, 774]}, "dispersion_cm-1": {"(ζ, 0, 0)": {"ζ = 0": [0, 0, 0, 45, 46, 71, 122, 125, 139, 148, 150, 153, 202, 205, 230, 234, 249, 262, 290, 294, 296, 297, 302, 302, 306, 310, 313, 316, 349, 357, 359, 366, 393, 397, 398, 428, 429, 434, 468, 490, 495, 511, 523, 541, 569, 582, 598, 603, 658, 674, 723, 736, 768, 786], "ζ = 1/24*": [-4, 17, 22, 47, 47, 74, 124, 126, 140, 147, 151, 155, 201, 204, 229, 235, 248, 262, 291, 293, 296, 297, 301, 302, 303, 312, 313, 317, 350, 357, 359, 366, 392, 398, 398, 428, 430, 434, 468, 489, 496, 511, 523, 540, 569, 582, 598, 604, 658, 674, 724, 736, 768, 786], "ζ = 1/4*": [56, 70, 74, 95, 111, 116, 143, 151, 154, 158, 164, 177, 189, 197, 215, 226, 244, 259, 263, 275, 286, 292, 293, 310, 314, 314, 316, 334, 342, 360, 364, 371, 378, 406, 407, 420, 434, 434, 475, 484, 504, 507, 523, 525, 569, 578, 603, 617, 661, 668, 718, 727, 769, 784], "ζ = 1/2": [90, 90, 122, 122, 128, 128, 153, 153, 168, 168, 174, 174, 217, 217, 225, 225, 238, 238, 247, 247, 278, 278, 296, 297, 310, 310, 333, 333, 360, 360, 368, 368, 393, 393, 412, 412, 438, 438, 488, 488, 499, 499, 525, 525, 566, 566, 619, 619, 661, 663, 713, 714, 776, 777]}, "(ζ, ζ, 0)": {"ζ = 0": [0, 0, 0, 45, 46, 71, 122, 125, 139, 148, 150, 153, 202, 205, 230, 234, 249, 262, 290, 294, 296, 297, 302, 302, 306, 310, 313, 316, 349, 357, 359, 366, 393, 397, 398, 428, 429, 434, 468, 490, 495, 511, 523, 541, 569, 582, 598, 603, 658, 674, 723, 736, 768, 786], "ζ = 1/4*": [43, 68, 77, 95, 111, 120, 139, 143, 155, 169, 176, 184, 196, 198, 224, 229, 239, 255, 261, 270, 283, 284, 290, 302, 306, 318, 329, 338, 348, 348, 362, 366, 374, 406, 409, 415, 431, 437, 473, 482, 498, 501, 511, 530, 555, 567, 610, 611, 659, 663, 718, 735, 771, 780], "ζ = 1/2": [-60, -60, 66, 66, 102, 102, 111, 111, 152, 152, 194, 194, 204, 204, 224, 224, 253, 253, 254, 254, 294, 294, 306, 306, 311, 311, 330, 330, 330, 330, 339, 339, 392, 392, 418, 418, 441, 441, 464, 464, 485, 485, 514, 514, 533, 533, 614, 614, 661, 661, 722, 722, 772, 772]}, "(0, 0, ζ)": {"ζ = 0": [0, 0, 0, 45, 45, 71, 71, 125, 139, 148, 148, 153, 202, 202, 230, 234, 234, 262, 262, 296, 296, 297, 302, 302, 306, 313, 313, 316, 325, 350, 359, 393, 397, 397, 428, 428, 434, 468, 468, 492, 510, 523, 523, 541, 569, 595, 603, 603, 653, 658, 707, 736, 774, 786], "ζ = 1/4*": [-54, -54, 41, 41, 83, 98, 98, 128, 147, 147, 147, 161, 194, 194, 241, 241, 242, 248, 260, 260, 285, 293, 294, 294, 299, 299, 314, 314, 352, 368, 372, 390, 405, 405, 429, 429, 442, 464, 464, 480, 519, 522, 522, 537, 574, 591, 604, 604, 654, 658, 716, 738, 776, 784], "ζ = 1/2": [-71, -71, 55, 55, 107, 107, 136, 136, 143, 143, 157, 157, 193, 193, 233, 233, 240, 240, 261, 261, 267, 267, 293, 293, 296, 296, 314, 314, 375, 375, 381, 381, 414, 414, 429, 429, 458, 458, 460, 460, 522, 522, 529, 529, 582, 582, 604, 604, 656, 656, 732, 732, 781, 781]}}, "density_of_states": {"bin_width_cm-1": 40, "percent_of_modes": [0, 2, 5, 8, 7, 8, 9, 10, 5, 6, 8, 5, 6, 4, 2, 4, 3, 2, 2, 4], "percent_imaginary": 0.7}, "mean_frequency_cm-1": null, "zero_point_energy_meV_per_atom": null, "vibrational_entropy_J_per_K_mol_atoms": null, "isochoric_heat_capacity_J_per_K_mol_atoms": null}, "structure": {"cell": {"a": 4.797, "c": 9.214}, "sites": [["Mn", "2a", 0, 0, 0], ["Zr", "2a", 0, 0, 0.3322], ["Nb", "2a", 0, 0, 0.6651], ["O", "4c", 0.1869, 0.1869, 0.8386], ["O", "4c", 0.1896, 0.1896, 0.5119], ["O", "4c", 0.1986, 0.1986, 0.1613]], "relaxed_in": "r²SCAN+U (U = 1.7 eV on Mn)", "starting_structure": "a calculated one from the Alexandria database"}, "ground_state": {"method": "r²SCAN+U", "program": "our DFT code", "energy_above_hull_meV_per_atom": 55, "magnetic_order": "antiferromagnetic"}, "notes_on_the_results": {"notes": ["There are imaginary modes at 3 of the 8 wavevectors that were calculated. The lowest calculated mode is 72i cm⁻¹ at A. It has 37% of its kinetic energy on O, 33% on Nb and 26% on Zr, and moves the atoms mostly perpendicular to c. O moves furthest. So the crystal would distort at 0 K, unless zero-point motion prevents it. Heat can make such a structure stable, which harmonic phonons can't show.", "The optical frequencies at Γ are without the shift of the longitudinal modes, which takes none above the highest.", "The sums over the modes don't count as values, since they need every mode to be real. With every imaginary mode, which is 0.7% of all, taken as a real one of the same size, the sums over the zone give a mean frequency of 359 cm⁻¹, a zero-point energy of 66.8 meV per atom, and at 298 K an entropy of 19.0 and a heat capacity of 19.1 J/(K·mol of atoms). The lowest gap in the spectrum runs from 621 to 642 cm⁻¹.", "The forces are those of its calculated antiferromagnetic order at 0 K."]}, "run_times": {"this_property": ["Our DFT code, r²SCAN+U single point, 245 runs (spin-polarised): from 30 s (36 atoms, 64 k-points) to 3.2 min (72 atoms, 32 k-points) on 16 vCPUs, summing to 5.6 h.", "Our DFT code, PBEsol+U single point, 2 runs (36 atoms, 24 k-points, spin-polarised): 26 to 41 s each on 4 vCPUs (AMD EPYC).", "Our DFT code, PBEsol+U single point (36 atoms, 90 k-points, spin-polarised): 27 s on 16 vCPUs (AMD EPYC).", "Our DFT code, PBEsol+U search for the lowest filling of the orbitals (36 atoms, 12 k-points, spin-polarised, light settings): 23 s on 4 vCPUs (AMD EPYC).", "Our DFT code, PBEsol+U relaxation (36 atoms, 24 k-points, spin-polarised, 7 steps): 32 s on 16 vCPUs (AMD EPYC).", "Our DFT code, PBEsol+U single point with band energies, 3 runs (36 atoms, 90 k-points, spin-polarised): from 48 s (bands at 20 k-points) to 65 s (bands at 67 k-points) on 16 vCPUs (AMD EPYC), summing to 2.7 min.", "Our DFT code, PBEsol+U DFPT permittivity and Born charges with their ground state (36 atoms, 60 k-points, further k-points of its own for the field's response, spin-polarised): 2.0 min on 16 vCPUs (AMD EPYC).", "phonopy, phonon spectrum and thermal properties from given force constants (18 atoms): 5 s on 4 vCPUs (AMD EPYC).", "phonopy, phonon density of states from given force constants (18 atoms): 3 s on 4 vCPUs (AMD EPYC).", "phonopy, phonon dispersion from given force constants (18 atoms): 2 s on 4 vCPUs (AMD EPYC).", "Together these used 91 vCPU-hours."]}}